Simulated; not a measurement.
{"formula": "K3LiPb3O8", "space_group": "R-3m", "property": "band gap", "method": {"name": "HSE06, without phonons or spin–orbit coupling, but for the values that name the coupling", "program": "dft", "known_error": "In our tests on 150 semiconductors to which it gave 1 to 4 eV, HSE06 missed the measured gap by 0.3 eV on average, and was up to about 1 eV too narrow in ionic ones."}, "notes": ["The change that spin–orbit coupling makes to the gap is from HSE06 made self-consistent with it.", "Coordinates of k are in the reciprocal axes of the conventional cell."], "structure": {"cell": {"a": 6.62, "c": 18.562}, "sites": [["K", "9d", 0.5, 0, 0.5], ["Li", "3a", 0, 0, 0], ["Pb", "9e", 0.5, 0, 0], ["O", "6c", 0, 0, 0.266], ["O", "18h", 0.1617, 0.8383, 0.6076]], "relaxed_in": "r²SCAN", "starting_structure": "a calculated one from the Alexandria database"}, "values": {"band_gap_eV": 2.35, "gap_type": "indirect", "valence_top_at": "zone-boundary point k = (0, 0, 1.5)", "conduction_bottom_at": "Γ", "least_direct_gap_eV": 2.45, "least_direct_gap_at": "Γ", "band_gap_with_spin_orbit_eV": 2.35, "least_direct_gap_with_spin_orbit_eV": 2.45}, "ground_state": {"method": "r²SCAN", "program": "dft", "energy_above_hull_meV_per_atom": 27, "band_gap_eV": 1.58, "band_gap_with_spin_orbit_eV": 1.59, "magnetic_order": "none"}, "run_times": {"this_property": ["HSE06 single point with band energies, 2 runs (15 atoms): 8 s (16 k-points, bands at 1 k-point) and 30 s (50 k-points, bands at 3 k-points) on 16 vCPUs.", "HSE06+SOC single point with band energies (15 atoms, 16 k-points, bands at 1 k-point): 87 s on 16 vCPUs (Intel Xeon).", "Together these used 33 vCPU-minutes."]}}